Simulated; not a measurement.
{"formula": "Hf6Sn2As", "space_group": "P-62m", "property": "plasma frequency and Fermi velocity", "method": {"name": "r²SCAN", "program": "The DFT code and BoltzTraP2 26.3.1", "known_error": "In our tests on 28 metals, its plasma frequencies missed the measured ones by 13% in the median and were mostly too high, most of all in the magnets Fe and FeSn, at 1.7 and 2.6 times the measured."}, "notes": ["BoltzTraP2 interpolated the bands from 247 irreducible k-points. The sums over the Fermi surface are at 300 K, without spin–orbit coupling. The plasma frequency is Drude's, unscreened. All electrons are taken to have one mean free path λ, which isn't calculated. Correlations that make electrons heavier are left out."], "values": {"plasma_frequency_eV": 2.39, "rms_fermi_velocity_1e5_m_per_s": 4.01, "resistivity_times_mean_free_path_1e-16_ohm_m2": 36.6, "lowest_plasma_frequency_eV": 1.49, "highest_plasma_frequency_eV": 3.55, "resistivity_times_mean_free_path_along_best_axis_1e-16_ohm_m2": 17.1, "resistivity_times_mean_free_path_along_worst_axis_1e-16_ohm_m2": 85.3}, "structure": {"cell": {"a": 7.559, "c": 3.813}, "sites": [["Hf", "3f", 0.2489, 0, 0], ["Hf", "3g", 0.6059, 0, 0.5], ["Sn", "2c", "1/3", "2/3", 0], ["As", "1b", 0, 0, 0.5]], "relaxed_in": "r²SCAN", "starting_structure": "a calculated one from the Alexandria database"}, "ground_state": {"method": "r²SCAN", "program": "dft", "energy_above_hull_meV_per_atom": 0, "magnetic_order": "none"}, "notes_on_the_results": {"notes": ["The plasma frequency is 1.49 eV in the ab plane and 3.55 along c, with a root mean square of 2.39. On their own k-mesh, these sums have 0.28 states per eV and atom at the Fermi level.", "The resistivity times λ is 85.3 × 10⁻¹⁶ Ω m² in the ab plane and 17.1 along c, with a harmonic mean of 36.6."]}, "run_times": {"this_property": ["r²SCAN single point with band energies, 2 runs (9 atoms, 270 k-points): 34 s (bands at 49 k-points) and 45 s (bands at 108 k-points) on 4 vCPUs (AMD EPYC).", "r²SCAN single point with band energies, 3 runs (9 atoms, 270 k-points): from 22 s (bands at 247 k-points) to 35 s (bands at 320 k-points) on 16 vCPUs (AMD EPYC), summing to 85 s.", "BoltzTraP2, band interpolation and Boltzmann transport, 3 runs (9 atoms, 6 bands): from 3 s (49 irreducible k-points) to 3 s (247 irreducible k-points) on 4 vCPUs (AMD EPYC), summing to 9 s.", "Together these used 29 vCPU-minutes."]}}